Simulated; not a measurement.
{"formula": "PrRu4As12", "space_group": "Im-3", "property": "plasma frequency and Fermi velocity", "method": {"name": "r²SCAN", "program": "Our DFT code and BoltzTraP2 26.3.1", "known_error": "In our tests on 28 metals, its plasma frequencies missed the measured ones by 13% in the median and were mostly too high, most of all in the magnets Fe and FeSn, at 1.7 and 2.6 times the measured."}, "notes": ["BoltzTraP2 interpolated the bands from 119 irreducible k-points. The sums over the Fermi surface are at 300 K, without spin–orbit coupling. The plasma frequency is Drude's, unscreened. All electrons are taken to have one mean free path λ, which isn't calculated. Correlations that make electrons heavier are left out.", "The remaining notes are on the crystal's structure and ground state.", "Pr is calculated as trivalent, with its 4f electrons held in the core, so their moment and levels are left out. Its PAW file is pslibrary's, regenerated with an added f projector that was set by agreement with VASP."], "structure": {"cell": {"a": 8.541}, "sites": [["Pr", "2a", 0, 0, 0], ["Ru", "8c", 0.25, 0.25, 0.25], ["As", "24g", 0, 0.1496, 0.3499]], "relaxed_in": "r²SCAN", "starting_structure": "a calculated one from the Materials Project"}, "values": {"plasma_frequency_eV": 1.61, "rms_fermi_velocity_1e5_m_per_s": 1.94, "resistivity_times_mean_free_path_1e-16_ohm_m2": 42.2}, "ground_state": {"method": "r²SCAN", "program": "our DFT code", "energy_above_hull_meV_per_atom": 1, "magnetic_order_without_4f_moments": "none"}, "notes_on_the_results": {"notes": ["On their own k-mesh, these sums have 0.49 states per eV and atom at the Fermi level."]}, "run_times": {"this_property": ["Our DFT code, r²SCAN single point with band energies, 5 runs (17 atoms, 6×6×6 k-mesh): from 9 s (bands at 23 k-points) to 40 s (bands at 320 k-points) on 16 vCPUs (AMD EPYC), summing to 1.9 min.", "BoltzTraP2, band interpolation and Boltzmann transport, 3 runs (17 atoms, 6 bands): from 3 s (23 irreducible k-points) to 3 s (119 irreducible k-points) on 4 vCPUs (AMD EPYC), summing to 9 s.", "Together these used 32 vCPU-minutes."]}}